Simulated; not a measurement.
{"formula": "Cs4CdNi3F12", "space_group": "R-3m", "property": "lattice thermal conductivity", "of": {"temperature_K": 300}, "method": {"name": "the phonons' Boltzmann equation with three-phonon, four-phonon and isotope scattering but none by spins, and wave-like tunnelling between branches, on forces from r²SCAN+U", "program": "The DFT code, phono3py 4.13 and FourPhonon 1.3, with our own scripts for the force constants", "known_error": "In our test of r²SCAN near 300 K on 44 crystals that are bonded in three dimensions, it lay typically 13% above single crystals' measured values and 50% above polycrystals', and one in ten was off by a factor of 2. None of those was a metal or a magnet, or held hydrogen."}, "notes": ["The conductivity is a mean over directions, for the perfect lattice as it is at 0 K, whether or not that survives to this temperature.", "The force constants were fitted to the forces in 36 randomly displaced supercells, with Born charges found by perturbation theory with PBEsol+U, on the crystal as relaxed in that, with a U of 6.2 eV on Ni.", "The strongest bonds set the cubic forces' share, which says little of a loosely held atom.", "The carriers' medians are weighted by the heat that each mode carries, and that of the free path needn't be the product of the other two. These medians follow whichever modes still carry the heat, so more scattering can raise them.", "Branches are counted from the lowest at each wavevector.", "The phonons' mesh has 441 wavevectors, and a listed mode's share of the heat is that of all its equivalent wavevectors together. The modes nearest Γ also stand for the longer waves that the mesh misses, so their shares, and those of the lowest frequencies, depend on the mesh.", "Tunnelling between branches is in the conductivity, and is left out of the shares of the heat and of the medians.", "An element's sites are numbered in the order in which the structure lists them.", "The heat capacity and the diffusivity too are the vibrations' alone.", "Wavevectors q are in the reciprocal axes of the conventional cell.", "The remaining notes are on the crystal's structure and ground state.", "In our tests on five chlorides and bromides, the gap in r²SCAN with a U was up to 1.5 eV too narrow. We have tested no fluoride, whose gap may be several eV too narrow.", "r²SCAN+U can choose the wrong magnetic order, or give one to a crystal that really has none."], "values": {"conductivity_W_per_m_K": 1.7, "conductivity_by_axis_W_per_m_K": {"a": 1.5, "b": 1.5, "c": 1.9}, "isotopically_pure_conductivity_W_per_m_K": 1.7, "conductivity_in_100_nm_grains_W_per_m_K": 1.4, "conductivity_by_axis_within_one_100_nm_grain_W_per_m_K": {"a": 1.2, "b": 1.2, "c": 1.6}, "frequency_below_which_heat_is_carried_in_100_nm_grains_cm-1": {"50%": 45, "90%": 173}, "percent_of_heat_by_the_lowest_three_branches_in_100_nm_grains": 63, "lattice_thermal_diffusivity_mm2_per_s": 0.74, "isochoric_heat_capacity_MJ_per_m3_K": 2.24, "heat_carriers": {"median_free_path_nm": 18, "median_speed_km_per_s": 2.0, "median_lifetime_ps": 8.9, "percent_of_heat_capacity_that_carries_half_the_heat": 0.63}, "frequency_below_which_heat_is_carried_cm-1": {"50%": 38, "90%": 146}, "percent_of_heat_by_frequency_cm-1": {"0 to 25": 25, "25 to 50": 43, "50 to 75": 14, "75 to 100": 4, "100 to 125": 3, "125 to 150": 2, "150 to 175": 2, "175 to 200": 2, "200 to 225": 1, "over 225": 4}, "percent_of_heat_by_branch": {"1": 21, "2": 24, "3": 25, "4": 3, "5": 3, "6": 2, "7 to 60": 21}, "modes_that_carry_the_most_heat": [{"branch": 3, "at": "q = (1/7, 0, 0)", "equivalent_wavevectors": 6, "frequency_cm-1": 35, "speed_km_per_s": 3.7, "lifetime_ps": 14, "percent_of_heat": 5.2}, {"branch": 3, "at": "q = (0, 0, 1/3)", "equivalent_wavevectors": 2, "frequency_cm-1": 16, "speed_km_per_s": 4.4, "lifetime_ps": 80, "percent_of_heat": 4.6}, {"branch": 3, "at": "q = (1/7, 0, 1/3)", "equivalent_wavevectors": 6, "frequency_cm-1": 37, "speed_km_per_s": 3.7, "lifetime_ps": 13, "percent_of_heat": 3.9}, {"branch": 3, "at": "q = (0, 1/7, 1/3)", "equivalent_wavevectors": 6, "frequency_cm-1": 38, "speed_km_per_s": 3.7, "lifetime_ps": 11, "percent_of_heat": 3.5}, {"branch": 2, "at": "q = (1/7, 0, 0)", "equivalent_wavevectors": 6, "frequency_cm-1": 19, "speed_km_per_s": 2.1, "lifetime_ps": 27, "percent_of_heat": 3.1}, {"branch": 1, "at": "q = (1/7, 0, 0)", "equivalent_wavevectors": 6, "frequency_cm-1": 19, "speed_km_per_s": 2.0, "lifetime_ps": 21, "percent_of_heat": 2.4}, {"branch": 2, "at": "q = (1/7, 0, 1/3)", "equivalent_wavevectors": 6, "frequency_cm-1": 21, "speed_km_per_s": 2.1, "lifetime_ps": 22, "percent_of_heat": 2.4}, {"branch": 2, "at": "q = (0, 1/7, 1/3)", "equivalent_wavevectors": 6, "frequency_cm-1": 21, "speed_km_per_s": 2.1, "lifetime_ps": 23, "percent_of_heat": 2.4}], "heat_capacity_weighted_anharmonic_linewidth_percent_of_frequency": 3.4, "cubic_forces_at_classical_thermal_displacements_percent_of_harmonic": 26, "four_phonon_percent_of_heat_carrying_phonons_scattering": 10, "tunnelling_percent_of_conductivity": 18}, "structure": {"cell": {"a": 6.208, "c": 30}, "sites": [["Cs", "6c", 0, 0, 0.1298], ["Cs", "6c", 0, 0, 0.2859], ["Cd", "3a", 0, 0, 0], ["Ni", "3b", 0, 0, 0.5], ["Ni", "6c", 0, 0, 0.4102], ["F", "18h", 0.1414, 0.8586, 0.4562], ["F", "18h", 0.1591, 0.8409, 0.6251]], "relaxed_in": "r²SCAN+U (U = 2.4 eV on Ni)", "starting_structure": "a measured one from the Crystallography Open Database"}, "ground_state": {"method": "r²SCAN+U", "program": "dft", "energy_above_hull_meV_per_atom": 0, "magnetic_order": "antiferromagnetic"}, "notes_on_the_results": {"notes": ["The forces are those of the antiferromagnetic state that was calculated, at 0 K. Its spins then have less symmetry than the crystal, so the fit averages the force constants over their domains, and misses the harmonic forces by 0.3%. Heat that the spins carry is left out, and so is their scattering of phonons. That scattering would lower the lattice's part, above all where the spins are disordered. In our test at 300 K, MnF₂, MnO and MnTe, and NiO and Fe₂O₃ with a U, came out at 0.7 to 1.4 times their measured conductivities, but Cr₂O₃ at 3.4 times.", "The conductivity would be 10% higher without four-phonon scattering, and unchanged in the relaxation-time approximation.", "Our own correction for the longest sound waves, which phono3py's mesh samples poorly, gives 9% of the conductivity.", "The grains' walls are taken to scatter every phonon. The conductivity in grains includes 0.29 W/(m K) of tunnelling, which was calculated again with the walls' scattering added to the modes' widths. The values by axis within one grain include tunnelling.", "Tunnelling isn't calculated again for the mean values without four-phonon scattering and with one isotope of each element, but is held at 0.29 W/(m K).", "By the fitted force constants, the lowest optical mode at Γ is 62 cm⁻¹, moving the atoms mostly perpendicular to c, with 81% of its kinetic energy on Cs (54% on Cs1 and 27% on Cs2); and the lowest mode of the waves that double the cell, at q = (0, 0, 3/2), is 32 cm⁻¹, moving the atoms mostly perpendicular to c, with 48% of its kinetic energy on Cs (42% on Cs2), 22% on F (18% on F2), 17% on Cd and 12% on Ni (12% on Ni2). Under 40 cm⁻¹ the fit can be off by tens of cm⁻¹, and can hide a weak instability. A mode can be low because its atoms are heavy, so these shares needn't show which atom is held most loosely.", "A separate calculation of its harmonic spectrum, by frozen waves, found no imaginary mode at its own wavevectors."]}, "run_times": {"this_property": ["Drawing of randomly displaced supercells: 3 s on 4 vCPUs (AMD EPYC).", "r²SCAN+U single point, 40 runs (spin-polarised): from 20 s (120 atoms, 1 k-point) to 2.0 min (200 atoms, 2 k-points) on 16 vCPUs (AMD EPYC), summing to 40 min.", "PBEsol+U single point, 2 runs (40 atoms, spin-polarised): 15 s (18 k-points) and 24 s (54 k-points) on 16 vCPUs (AMD EPYC).", "PBEsol+U relaxation (40 atoms, 18 k-points, spin-polarised, 6 steps): 15 s on 16 vCPUs (AMD EPYC).", "PBEsol+U single point with band energies, 2 runs (40 atoms, 54 k-points, spin-polarised): 33 s (bands at 10 k-points) and 45 s (bands at 46 k-points) on 16 vCPUs (AMD EPYC).", "PBEsol+U DFPT permittivity and Born charges with their ground state (40 atoms, 18 k-points, further k-points of its own for the field's response, spin-polarised): 2.7 min on 16 vCPUs (AMD EPYC).", "phono3py and FourPhonon, phonon Boltzmann transport with three-phonon scattering and randomly sampled four-phonon processes, after a fit of force constants to given forces (20 atoms, 441 three-phonon q-points): 8.6 min on 16 vCPUs (AMD EPYC).", "Together these used 14 vCPU-hours."]}}